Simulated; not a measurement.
{"formula": "MnNi7Sb2As2", "space_group": "I4/mmm", "property": "magnetic ground state among collinear orders", "method": {"name": "r²SCAN", "program": "dft", "known_error": "On metals of V to Ni other than oxides and halides in our tests, it told rightly whether a magnet has a net moment or is an antiferromagnet in 82 of 96, made strong magnets' net moments 14% too large on average, and gave moments to 13 of 22 that have no magnetic order. Its competing phases and elements may have used any of our builds. Put on one zero, their energies agreed within 0.13 meV per atom in nine of ten, but about one magnetic run in fifty ended in another state."}, "notes": ["The moments are spins alone, and a site's is that within a sphere whose radius is about 0.4 of its atom's shortest bond.", "A label such as Ni1 counts that element's sites, in the structure's order.", "The values with spin–orbit coupling rest on a further run, with no atom moved and the spins started along c. All the others leave it out.", "The polarisation is averaged over about 0.1 eV.", "Moments that are too large can reverse the polarisation's sign, as they do in iron.", "In our tests r²SCAN made most magnetic metals' net moments too large, a few by over half. A weak moment can be several times too large, and even a large one may not be real."], "caution": "Some of these results are doubtful; see the notes after them.", "structure": {"cell": {"a": 3.584, "c": 28.3}, "sites": [["Mn", "2a", 0, 0, 0], ["Ni", "2b", 0, 0, 0.5], ["Ni", "4e", 0, 0, 0.3042], ["Ni", "8g", 0, 0.5, 0.063], ["Sb", "4e", 0, 0, 0.2121], ["As", "4e", 0, 0, 0.3859]], "relaxed_in": "r²SCAN", "starting_structure": "a calculated one from the Alexandria database"}, "values": {"magnetic_order": "ferromagnetic", "kind_of_order_is_decided_in_this_method": false, "net_moment_μB_per_formula_unit": 4.27, "magnetisation_T": 0.27, "site_moments_μB": {"Mn": 3.61, "Ni1": 0.4, "Ni3": 0.14, "As": -0.03}, "spin_polarisation_at_fermi_level_percent": 10, "with_spin_orbit": {"sizes_of_spin_moments_μB": {"Mn": 3.61, "Ni": {"from": 0.0, "to": 0.4}}, "net_spin_moment_μB_per_formula_unit": 4.3}, "without_it_on_the_same_k_points": {"sizes_of_spin_moments_μB": {"Mn": 3.61, "Ni": {"from": 0.01, "to": 0.4}}, "net_spin_moment_μB_per_formula_unit": 4.31}, "list_of_orders": [{"order": "parallel spins", "energy_meV_per_magnetic_atom": 0}, {"order": "spins opposed in none of the Mn–Mn pairs at 3.58 Å and all at 14.38 Å", "energy_meV_per_magnetic_atom": 11.4}, {"order": "spins opposed in 1/4 of the Mn–Mn pairs at 3.58 Å and 1/4 at 14.38 Å", "energy_meV_per_magnetic_atom": 123}, {"order": "spins opposed in half of the Mn–Mn pairs at 3.58 Å and half at 14.38 Å", "energy_meV_per_magnetic_atom": 162}, {"order": "spins opposed in all of the Mn–Mn pairs at 3.58 Å and half at 14.38 Å", "energy_meV_per_magnetic_atom": 187}]}, "ground_state": {"method": "r²SCAN", "program": "dft", "energy_above_hull_meV_per_atom": 95}, "notes_on_the_results": {"notes": ["By their coarse meshes of k-points, the list's energies can be several meV off.", "The magnetic order is undecided, since the lowest states are too close to rank with confidence. One of them has opposed spins and no net moment, and the values are for another.", "This is the lowest state found from six collinear starts. The list's distances and energies, per Mn, are from rougher runs with fewer k-points, on the structure relaxed from parallel spins. With the full k-points, and relaxed only where that promised a gain, the best other state lies 3.2 meV per Mn higher."]}}